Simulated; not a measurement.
{"formula": "Na4MnSn3S8", "space_group": "R-3m", "property": "Bader charges", "method": {"name": "r²SCAN, with Bader's analysis of the density", "program": "our DFT code", "known_error": "In our tests on over 100 crystals, our DFT code's and VASP's mean charges of an element differed by 0.01 e in the median, and by about 0.3 e at most, in perchlorates, where our DFT code's match a calculation with all the electrons."}, "notes": ["A Bader charge is not an oxidation state: in a salt it's usually smaller, and in an alloy it also counts how the atoms share the space.", "Our own script averages the atoms' charges, and gives any maximum of the density on a bond between two like atoms of a non-metal or metalloid to those atoms.", "Electrons between the atoms, as in an electride, count as an atom's unless the density has a maximum there.", "The values leave out spin–orbit coupling.", "The remaining notes are on the crystal's structure and ground state.", "Without a U, r²SCAN can turn an insulating sulfide or selenide with moments into a metal, as r²SCAN did GaV₄S₈ in our tests, though most such metals had no gap in HSE06 either.", "r²SCAN can give a metal moments that are too large, or that the real one lacks, and can choose the wrong order."], "caution": "The crystal's structure or ground state is in some doubt; see the notes after the results.", "structure": {"cell": {"a": 7.638, "c": 19.994}, "sites": [["Na", "3a", 0, 0, 0], ["Na", "9e", 0.5, 0, 0], ["Mn", "3b", 0, 0, 0.5], ["Sn", "9d", 0.5, 0, 0.5], ["S", "6c", 0, 0, 0.2435], ["S", "18h", 0.1642, 0.8358, 0.5726]], "relaxed_in": "r²SCAN", "starting_structure": "a calculated one from the Alexandria database"}, "values": {"mean_charges_e": {"Na": 0.85, "Mn": 1.28, "Sn": 1.47, "S": -1.14}, "mean_basin_volumes_Å3": {"Na": 9.3, "Mn": 11.7, "Sn": 16.5, "S": 29.8}}, "ground_state": {"method": "r²SCAN", "program": "our DFT code", "energy_above_hull_meV_per_atom": 50, "magnetic_order": "antiferromagnetic", "kind_of_order_is_decided_in_this_method": false}, "notes_on_the_results": {"notes": ["The remaining notes are on the crystal's structure and ground state.", "The magnetic order is undecided, since the lowest states are too close to rank with confidence."]}, "run_times": {"this_property": ["Our DFT code, r²SCAN single point with Bader charges (32 atoms, 392 k-points, spin-polarised): 2.1 min on 16 vCPUs (Intel Xeon)."]}}